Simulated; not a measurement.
{"formula": "NaSi3BO8", "space_group": "P-1", "property": "the elastic constants, and the bulk, shear and Young's moduli", "method": {"name": "small strains, starting from the crystal as relaxed in LDA", "program": "our DFT code", "run_in": "LDA", "as_run": ["Our DFT code strained the relaxed crystal, in LDA."], "by_quantity": ["bulk modulus: LDA, Hill's mean"], "in_general": "The cell is strained slightly along each independent direction, its atoms are relaxed, and the elastic constants are read from the stresses, in the ground state's own method and magnetic order. The moduli are Hill's means for a dense polycrystal at 0 K. They say how a perfect crystal gives at first, and nothing of when it yields or breaks. Our DFT code, VASP or ABINIT gives the forces and stresses, and our own scripts fit the constants to them. Outside our DFT code they also relax the atoms, and they correct VASP's stress for its cutoff."}, "notes": ["Our DFT code strained the relaxed crystal, in LDA."], "structure": {"cell": {"a": 6.766, "b": 7.112, "c": 7.379, "alpha": 115.58, "beta": 100.5, "gamma": 107.28}, "sites": [["Na", "2i", 0.1323, 0.263, 0.2461], ["Si", "2i", 0.2085, 0.815, 0.1956], ["Si", "2i", 0.3163, 0.7986, 0.6001], ["Si", "2i", 0.3529, 0.541, 0.8159], ["B", "2i", 0.2209, 0.1691, 0.8545], ["O", "2i", 0.0028, 0.1405, 0.8742], ["O", "2i", 0.1966, 0.7051, 0.3478], ["O", "2i", 0.2104, 0.937, 0.755], ["O", "2i", 0.2333, 0.6454, 0.9802], ["O", "2i", 0.2721, 0.2714, 0.7281], ["O", "2i", 0.272, 0.5619, 0.6042], ["O", "2i", 0.3822, 0.3116, 0.0766], ["O", "2i", 0.4198, 0.0631, 0.328]], "relaxed_in": "LDA", "starting_structure": "a measured one from the Crystallography Open Database"}, "values": {"bulk_modulus_in_GPa": 76, "shear_modulus_in_GPa": 48, "Young's_modulus_in_GPa": 118}, "notes_on_the_results": {"notes": ["Elastic constants in GPa (atoms relaxed under strains of about 1%, x along a and y in the plane of a and b): C₁₁ = 219, C₁₂ = 14.2, C₁₃ = 52.3, C₂₂ = 167, C₂₃ = 48.3, C₃₃ = 118, C₄₄ = 56.9, C₅₅ = 37.2, C₆₆ = 37.9, C₁₄ = 1.2, C₁₅ = 13.6, C₁₆ = 9.5, C₂₄ = −30.2, C₂₅ = 6.6, C₂₆ = −10.1, C₃₄ = −19.6, C₃₅ = 7.6, C₃₆ = 5.7, C₄₅ = 0.3, C₄₆ = 8.1, C₅₆ = −5.4.", "A polycrystal, by Hill's mean: bulk modulus 76.1 GPa, shear modulus 47.6 GPa, Young's modulus 118 GPa, Poisson's ratio 0.24."]}, "run_times": {"this_calculation": ["Our DFT code, LDA relaxation in a fixed cell for the elastic constants, 13 runs (26 atoms, 64 k-points): from 10 s to 45 s (both of those: 5 steps) on 16 vCPUs, summing to 4.3 min."]}}